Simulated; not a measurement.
{"series": "Ions by the loss of SiH3 from Al(SiH3)ₙ, in the gas", "what_changes": "the number of SiH3 ligands, n", "about": "These values are gathered from the members' own records, and the series may have further members that aren't given here. A pair of members is compared in the methods that have both. The methods disagree on it if two put it in opposite orders, each by more than any stated margin, and it's otherwise too close to tell if one is within that margin. Signs are counted likewise. A percentage is null where the mean size is within the margin. Agreement between methods doesn't show that they're right.", "quantities": [{"quantity": "the threshold at 0 K of dissociative attachment, with the electron on what is lost, in eV", "methods_and_checks": ["A threshold is the least energy that an electron has to bring for the parts at rest, with no barrier or resonance calculated, and a negative one means that the step gives out energy. Single points in PySCF, in a triple-zeta basis with diffuse functions (quadruple zeta for CCSD(T)), on ωB97X-D3(BJ) structures, with a shared spin–orbit shift and, unless the value is vertical, zero-point energy. A member may never have been made. Each ion has the lowest form that any start reached. Other isomers weren't searched for, and may lie lower. Thresholds of attachment aren't checked against measurements."], "members": [{"member": "e⁻ + Al(SiH3) → Al + SiH3⁻", "ωB97M-V": 1.02, "PBE0-D3(BJ)": 1.04, "r²SCAN-D4": 0.94, "B2GP-PLYP-D3(BJ)": 1.14, "CCSD(T)": 1.05}, {"member": "e⁻ + Al(SiH3)2 → Al(SiH3) + SiH3⁻", "ωB97M-V": 0.1, "PBE0-D3(BJ)": 0.5, "r²SCAN-D4": 0.6, "B2GP-PLYP-D3(BJ)": 0.44, "CCSD(T)": 0.25}, {"member": "e⁻ + Al(SiH3)3 → Al(SiH3)2 + SiH3⁻", "ωB97M-V": 1.45, "PBE0-D3(BJ)": 1.46, "r²SCAN-D4": 1.39, "B2GP-PLYP-D3(BJ)": 1.57, "CCSD(T)": 1.51}], "agreement": {"margin": 0.05, "all methods": {"on_each_member's_sign": {"agree": 3, "disagree": 0}, "on_each_pair's_order": {"agree": 3, "disagree": 0}}, "PBE0-D3(BJ) against ωB97M-V": {"on_each_member's_sign": {"agree": 3, "disagree": 0}, "on_each_pair's_order": {"agree": 3, "disagree": 0}, "mean_difference": 0.143, "mean_absolute_difference_as_percent_of_the_mean_size": 16.7, "mean_absolute_difference_in_changes_between_members_as_percent_of_their_mean_size": 28.9}, "r²SCAN-D4 against ωB97M-V": {"on_each_member's_sign": {"agree": 3, "disagree": 0}, "on_each_pair's_order": {"agree": 3, "disagree": 0}, "mean_difference": 0.12, "mean_absolute_difference_as_percent_of_the_mean_size": 24.9, "mean_absolute_difference_in_changes_between_members_as_percent_of_their_mean_size": 43.0}, "B2GP-PLYP-D3(BJ) against ωB97M-V": {"on_each_member's_sign": {"agree": 3, "disagree": 0}, "on_each_pair's_order": {"agree": 3, "disagree": 0}, "mean_difference": 0.193, "mean_absolute_difference_as_percent_of_the_mean_size": 22.6, "mean_absolute_difference_in_changes_between_members_as_percent_of_their_mean_size": 16.3}, "CCSD(T) against ωB97M-V": {"on_each_member's_sign": {"agree": 3, "disagree": 0}, "on_each_pair's_order": {"agree": 3, "disagree": 0}, "mean_difference": 0.08, "mean_absolute_difference_as_percent_of_the_mean_size": 9.3, "mean_absolute_difference_in_changes_between_members_as_percent_of_their_mean_size": 8.9}}}, {"quantity": "the threshold at 0 K of dissociative ionisation, in eV", "methods_and_checks": ["A threshold is the least energy that an electron has to bring for the parts at rest, with no barrier or resonance calculated, and a negative one means that the step gives out energy. Single points in PySCF, in a triple-zeta basis with diffuse functions (quadruple zeta for CCSD(T)), on ωB97X-D3(BJ) structures, with a shared spin–orbit shift and, unless the value is vertical, zero-point energy. A member may never have been made. Each ion has the lowest form that any start reached. Other isomers weren't searched for, and may lie lower. The check that follows covers only the members that are marked as within it. On 16 measured thresholds of dissociative ionisation (of halomethanes, three hydrides and three carbonyls), ωB97M-V is off by a mean of 0.25 eV (2.1%), which passes the limit of 3% that was set beforehand, as do its trends."], "members": [{"member": "e⁻ + Al(SiH3) → Al⁺ + SiH3 + 2 e⁻", "ωB97M-V": 8.13, "PBE0-D3(BJ)": 8.44, "r²SCAN-D4": 8.37, "B2GP-PLYP-D3(BJ)": 8.26, "CCSD(T)": 8.39}, {"member": "e⁻ + Al(SiH3)2 → Al(SiH3)⁺ + SiH3 + 2 e⁻", "ωB97M-V": 8.88, "PBE0-D3(BJ)": 9.11, "r²SCAN-D4": 9.1, "B2GP-PLYP-D3(BJ)": 8.95, "CCSD(T)": 9.08}, {"member": "e⁻ + Al(SiH3)3 → Al(SiH3)2⁺ + SiH3 + 2 e⁻", "ωB97M-V": 9.13, "PBE0-D3(BJ)": 9.21, "r²SCAN-D4": 9.18, "B2GP-PLYP-D3(BJ)": 9.09, "CCSD(T)": 9.24}], "agreement": {"margin": 0.05, "all methods": {"on_each_member's_sign": {"agree": 3, "disagree": 0}, "on_each_pair's_order": {"agree": 3, "disagree": 0}}, "PBE0-D3(BJ) against ωB97M-V": {"on_each_member's_sign": {"agree": 3, "disagree": 0}, "on_each_pair's_order": {"agree": 3, "disagree": 0}, "mean_difference": 0.207, "mean_absolute_difference_as_percent_of_the_mean_size": 2.4, "mean_absolute_difference_in_changes_between_members_as_percent_of_their_mean_size": 23.0}, "r²SCAN-D4 against ωB97M-V": {"on_each_member's_sign": {"agree": 3, "disagree": 0}, "on_each_pair's_order": {"agree": 3, "disagree": 0}, "mean_difference": 0.17, "mean_absolute_difference_as_percent_of_the_mean_size": 2.0, "mean_absolute_difference_in_changes_between_members_as_percent_of_their_mean_size": 19.0}, "B2GP-PLYP-D3(BJ) against ωB97M-V": {"on_each_member's_sign": {"agree": 3, "disagree": 0}, "on_each_pair's_order": {"agree": 3, "disagree": 0}, "mean_difference": 0.0533, "mean_absolute_difference_as_percent_of_the_mean_size": 0.9, "mean_absolute_difference_in_changes_between_members_as_percent_of_their_mean_size": 17.0}, "CCSD(T) against ωB97M-V": {"on_each_member's_sign": {"agree": 3, "disagree": 0}, "on_each_pair's_order": {"agree": 3, "disagree": 0}, "mean_difference": 0.19, "mean_absolute_difference_as_percent_of_the_mean_size": 2.2, "mean_absolute_difference_in_changes_between_members_as_percent_of_their_mean_size": 15.0}}}, {"quantity": "the threshold at 0 K of dissociative attachment, with the electron on what remains, in eV", "methods_and_checks": ["A threshold is the least energy that an electron has to bring for the parts at rest, with no barrier or resonance calculated, and a negative one means that the step gives out energy. Single points in PySCF, in a triple-zeta basis with diffuse functions (quadruple zeta for CCSD(T)), on ωB97X-D3(BJ) structures, with a shared spin–orbit shift and, unless the value is vertical, zero-point energy. A member may never have been made. Each ion has the lowest form that any start reached. Other isomers weren't searched for, and may lie lower. Thresholds of attachment aren't checked against measurements."], "members": [{"member": "e⁻ + Al(SiH3) → Al⁻ + SiH3", "ωB97M-V": 2.15, "PBE0-D3(BJ)": 1.85, "r²SCAN-D4": 1.63, "B2GP-PLYP-D3(BJ)": 2.08, "CCSD(T)": 1.99}, {"member": "e⁻ + Al(SiH3)2 → Al(SiH3)⁻ + SiH3", "ωB97M-V": 0.98, "PBE0-D3(BJ)": 0.99, "r²SCAN-D4": 0.93, "B2GP-PLYP-D3(BJ)": 1.06, "CCSD(T)": 0.92}, {"member": "e⁻ + Al(SiH3)3 → Al(SiH3)2⁻ + SiH3", "ωB97M-V": 0.98, "PBE0-D3(BJ)": 1.02, "r²SCAN-D4": 0.94, "B2GP-PLYP-D3(BJ)": 1.09, "CCSD(T)": 1.0}], "agreement": {"margin": 0.05, "all methods": {"on_each_member's_sign": {"agree": 3, "disagree": 0}, "on_each_pair's_order": {"agree": 2, "disagree": 0, "too_close_to_tell": 1}}, "PBE0-D3(BJ) against ωB97M-V": {"on_each_member's_sign": {"agree": 3, "disagree": 0}, "on_each_pair's_order": {"agree": 2, "disagree": 0, "too_close_to_tell": 1}, "mean_difference": -0.0833, "mean_absolute_difference_as_percent_of_the_mean_size": 8.5, "mean_absolute_difference_in_changes_between_members_as_percent_of_their_mean_size": 29.1}, "r²SCAN-D4 against ωB97M-V": {"on_each_member's_sign": {"agree": 3, "disagree": 0}, "on_each_pair's_order": {"agree": 2, "disagree": 0, "too_close_to_tell": 1}, "mean_difference": -0.203, "mean_absolute_difference_as_percent_of_the_mean_size": 14.8, "mean_absolute_difference_in_changes_between_members_as_percent_of_their_mean_size": 41.0}, "B2GP-PLYP-D3(BJ) against ωB97M-V": {"on_each_member's_sign": {"agree": 3, "disagree": 0}, "on_each_pair's_order": {"agree": 2, "disagree": 0, "too_close_to_tell": 1}, "mean_difference": 0.04, "mean_absolute_difference_as_percent_of_the_mean_size": 6.3, "mean_absolute_difference_in_changes_between_members_as_percent_of_their_mean_size": 15.4}, "CCSD(T) against ωB97M-V": {"on_each_member's_sign": {"agree": 3, "disagree": 0}, "on_each_pair's_order": {"agree": 2, "disagree": 0, "too_close_to_tell": 1}, "mean_difference": -0.0667, "mean_absolute_difference_as_percent_of_the_mean_size": 5.8, "mean_absolute_difference_in_changes_between_members_as_percent_of_their_mean_size": 15.4}}}]}